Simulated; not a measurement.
{"formula": "La2SiO5", "space_group": "P2_1/c", "property": "barrier to an ion's migration", "of": {"ion": "La", "charge": 3, "mechanism": "vacancy", "path": "the easiest that leads in all three directions"}, "method": {"name": "r²SCAN in a supercell, on paths from nudged elastic bands in the learned potential PET-MAD", "program": "The DFT code, with UPET 0.3.1 and ASE 3.30 for the paths"}, "notes": ["The barrier is the least energy, above the lowest form of one isolated vacancy, at which the hops that were found join into one network in three directions. The energy to make the vacancy, its binding to other defects, and zero-point motion are left out.", "The supercell has 64 atoms and repeats every 9.7 Å, with the crystal's lattice held. The vacancy is made by removing La³⁺, against a uniform background charge, so no polaron goes with it. A real vacancy may take a lower charge than that.", "The potential's own values come from structures that the learned potential PET-MAD relaxed and DFT didn't. The potential was trained on r²SCAN, and has no notion of charge.", "The limiting hop is that of DFT's path, and needn't be the one that sets the potential's own barrier.", "An element's sites are numbered in the order in which the structure lists them.", "Fixed settings of the search for hops, unless a run says otherwise: BFGS relaxes the defect's forms to 0.015 eV/Å or for 150 steps, whichever comes first. A band starts with 5 to 9 images between its ends, and has springs of 1 eV/Å² and the improved tangent. FIRE moves it to 0.3 eV/Å or for 25 steps, and then, with its top image climbing and looser limits for the others, to 0.04 eV/Å or for 80 steps. A band that passes a resting place is split there. A top image that hasn't settled is then moved on its own, by BFGS. A hop is given up if its ends relax to other places, if over 0.12 eV/Å is left on its top image, or if an atom jumps over 2.2 Å between images. In a larger cell BFGS relaxes each form and saddle to 0.01 eV/Å or for 110 steps, with a saddle kept from moving along its band. Any band still running 120 minutes into the search is stopped, and so is any relaxation at 180 minutes.", "Fixed settings of DFT's correction of a hop: it takes up to 10 quasi-Newton steps, which start from the potential's force constants and move no atom over 0.2 Å. They end once the next is predicted to change the energy by under 0.02 eV, or 0.06 after the last that is allowed, and that change is added. A saddle whose first forces reach 0.15 eV/Å (rms) is also tested by a step off it, if any step is left.", "The remaining notes are on the crystal's structure and ground state.", "The gap in r²SCAN is typically 20 to 30% too narrow, by our tests."], "caution": "Some of these results are doubtful; see the notes after them.", "values": {"barrier_in_all_three_directions_eV": 2.22, "hops_calculated_in_DFT": [{"between": "La1 and La2", "length_Å": 4.27, "saddle_above_the_lowest_form_eV": 1.87}, {"between": "La2 and La2", "length_Å": 3.66, "saddle_above_the_lowest_form_eV": 2.03}, {"between": "La1 and La1", "length_Å": 3.73, "saddle_above_the_lowest_form_eV": 2.2}, {"between": "La2 and La2", "length_Å": 3.79, "direction": "in the bc plane", "saddle_above_the_lowest_form_eV": 2.22}, {"between": "La1 and La2", "length_Å": 3.96, "saddle_above_the_lowest_form_eV": 2.62}, {"between": "La1 and La1", "length_Å": 3.81, "saddle_above_the_lowest_form_eV": 2.79}], "energy_above_the_lowest_form_eV": {"La1": 0.0, "La2": 0.31}, "neighbours_of_the_moving_ion": {"at_the_limiting_saddle": "5 O at 2.28 to 2.66 Å, 1 more O at 3.32 Å and 3 Si at 3.35 to 3.55 Å", "nearest_other_atom_there": "O at 3.42 Å", "nearest_O_when_it_is_on_its_lattice_site": "8 at 2.46 to 2.66 Å"}, "by_the_learned_potential_alone": {"barrier_in_all_three_directions_without_size_correction_eV": 2.04, "energies_along_the_limiting_hop_without_size_correction_eV": [0.28, 0.62, 1.26, 1.74, 1.94, 1.98, 1.39, 0.71, 0.28], "limiting_hop_bows_by_Å": 0.7}}, "structure": {"cell": {"a": 9.307, "b": 7.591, "c": 7.023, "beta": 108.86}, "sites": [["La", "4e", 0.0106, 0.125, 0.233], ["La", "4e", 0.3895, 0.1566, 0.0947], ["Si", "4e", 0.299, 0.5755, 0.0421], ["O", "4e", 0.112, 0.1269, 0.9531], ["O", "4e", 0.1207, 0.6313, 0.9944], ["O", "4e", 0.2916, 0.0725, 0.3674], ["O", "4e", 0.3656, 0.0372, 0.7515], ["O", "4e", 0.4087, 0.7412, 0.0529]], "relaxed_in": "r²SCAN", "starting_structure": "a calculated one from the Materials Project"}, "ground_state": {"method": "r²SCAN", "program": "dft", "energy_above_hull_meV_per_atom": 0, "magnetic_order": "none"}, "notes_on_the_results": {"notes": ["As the potential relaxes it in this supercell, without DFT, the vacancy is lowest at La1. It is 0.28 eV higher at La2.", "The barrier isn't corrected for the strain between the defect and its periodic copies, which is often worth 0.1 eV. The potential's correction, from a cell of 320 atoms (16.0 Å), wasn't applied, since its energies, on structures that it relaxed and DFT didn't, shift there against each other by up to 0.72 eV, which is more than strain would explain, so the cell's size may matter more than usual. By a sum over point charges, the charge's interaction with its copies makes the barrier too low by about 1.0 eV divided by the static permittivity, which wasn't calculated.", "On the potential's vacancy and saddle, r²SCAN found forces of 0.23 eV/Å (rms). Relaxing them in r²SCAN moved atoms by up to 0.09 Å. That took 1 step for the vacancy and 1 step for the saddle.", "The easiest path, which crosses the crystal along a, takes 2.20 eV, by a calculation that rests partly on structures which only the potential relaxed.", "In the supercell the potential has 1.98 eV for the saddle that limits its own easiest path, and on the same structures, with no atom moved, a second potential, PET-OMat, has 2.03 eV.", "The search follows a limited number of forms and hops, and can miss a lower path. Of 12 candidate hops, 6 were followed to a saddle.", "The remaining notes are on the crystal's structure and ground state.", "Learned potentials relaxed some other structures of this formula and put them higher, and DFT didn't calculate them, so one may still be lower."]}, "run_times": {"this_property": ["The learned potential PET-MAD, relaxations and nudged elastic bands for a vacancy's hops (63 atoms, at least 6 paths, minima and saddles relaxed again with 319 atoms): 8.1 min on 16 vCPUs (AMD EPYC).", "The learned potential PET-MAD, finite-difference Hessian to precondition DFT's steps, 8 runs (63 atoms): 35 to 42 s each on 4 vCPUs (AMD EPYC), summing to 5.2 min.", "r²SCAN single point, 30 runs (63 atoms, 1 k-point, charged cell): 14 to 23 s each on 4 vCPUs (AMD EPYC), summing to 9.5 min.", "Together these used 3.1 vCPU-hours."]}}